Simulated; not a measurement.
{"material": "amorphous Mg₀.₉Zn₀.₁O₁ on 4H-SiC", "family": "amorphous insulators on GaN and silicon carbide", "design": {"channel": "4H-SiC", "host": "Mg", "guest": "Zn", "share": 0.1, "nitrogen": 0}, "what": "one cell of amorphous Mg₀.₉Zn₀.₁O₁", "formula": "Mg60Zn7O67", "method": "Quenched from the melt with the learned potential PET-MAD, which also gave the vibrations, and relaxed with its cell in r²SCAN (our DFT code). The gap with vibrations is from one snapshot, so its difference from the gap at rest is noisy. A gap is at Γ. It passes over one filled level for every 20 anions, and up to as many empty ones that are spread over fewer than ten atoms. The optical permittivity is from r²SCAN in VASP.", "check_against_measurements": {"summary": "Barriers for holes were compared with 18 photoemission values from three groups, mostly of simple oxides on GaN. A change of insulator within one group's values was 0.63 eV off, against 1.03 eV for predicting no change, but among the metal oxides alone it was hardly better than predicting no change. Barriers for electrons failed the same check (1.6 eV off, no better than no change), and oxynitrides, the interface's own dipole and the other properties are unchecked.", "properties": {"barrier for holes": {"bar": "missed, with an error in a change of 0.63 eV, where 0.5 was allowed and predicting no change gives 1.03", "least_change_taken_as_resolved": "0.65 eV"}}, "failed": {"barrier for electrons": "an error in a change of 1.63 eV, against a bar of 0.50 and 1.60 for predicting no change"}}, "known_limit": "Against 12 measured cases on GaN and SiC, ten of this method's conduction edges were within about 0.8 eV, as often high as low. MgO's was about 3 eV too low, and that of an oxide of Al and Ti 1.5 eV too high. So a change in the barrier for electrons between insulators was no better than predicting none.", "caveats": ["By our own rule, a cell is partly crystallised if its cations' strongest Bragg peak is over half a perfect crystal's. Glassy ones have 0.15 to 0.4 of it, and some lie between.", "The hybrid's gaps of these glasses can miss those of real films by about 2 eV either way. Silica's is 9.9 eV against a measured 8.9 (Afanas'ev and Stesmans, 2000), and MgO's barriers on GaN are 2.3 eV for holes and 0.1 for electrons, against a measured 1.2 and 2.8 (Supardan and colleagues, 2019)."], "quench_ps": 14.7, "partly_crystallised": false, "density_g_cm3": 3.153, "optical_permittivity_zz": 3.006, "gap_ev": {"r2scan": 2.901, "hse06": 3.898, "dielectric_dependent_pbe0": 5.401, "dielectric_dependent_pbe0_with_vibrations": 5.271}, "cations": {"Mg": {"anions_around": 4.55, "median_bond_angstrom": 2.021}, "Zn": {"anions_around": 3.857, "median_bond_angstrom": 1.96}}, "largest_force_left_ev_angstrom": 0.063, "structure_from_learned_potential": {"lattice_angstrom": [[11.649, 0.0, 0.0], [0.0, 11.649, 0.0], [0.0, 0.0, 11.649]], "sites_fractional": [["Mg", 0.0744, 0.5833, 0.8832], ["O", 0.2773, 0.8239, 0.2216], ["O", 0.8841, 0.0838, 0.0173], ["Mg", 0.3651, 0.0344, 0.6776], ["O", 0.6963, 0.9336, 0.9019], ["O", 0.7997, 0.3736, 0.6932], ["O", 0.6468, 0.196, 0.8482], ["O", 0.9793, 0.5552, 0.7425], ["Mg", 0.4826, 0.2287, 0.8556], ["Mg", 0.256, 0.1409, 0.4015], ["O", 0.7239, 0.2704, 0.0995], ["Mg", 0.3455, 0.8668, 0.3745], ["Mg", 0.966, 0.8724, 0.5436], ["Mg", 0.7665, 0.8574, 0.0251], ["O", 0.5551, 0.8474, 0.7459], ["O", 0.8143, 0.8855, 0.1804], ["Mg", 0.5573, 0.6762, 0.7175], ["Mg", 0.9564, 0.0851, 0.4003], ["O", 0.6262, 0.2832, 0.544], ["Mg", 0.2647, 0.187, 0.0644], ["Mg", 0.7128, 0.0849, 0.96], ["O", 0.3703, 0.6958, 0.4133], ["O", 0.4384, 0.8515, 0.0292], ["Mg", 0.1027, 0.1852, 0.5759], ["Mg", 0.5305, 0.8593, 0.1695], ["O", 0.452, 0.1729, 0.7045], ["Zn", 0.7527, 0.0006, 0.5376], ["Mg", 0.9539, 0.973, 0.1294], ["Mg", 0.0768, 0.2222, 0.2484], ["Mg", 0.6185, 0.1526, 0.6725], ["O", 0.2241, 0.9801, 0.3821], ["O", 0.9739, 0.706, 0.255], ["O", 0.7525, 0.5471, 0.5513], ["O", 0.0231, 0.0352, 0.554], ["Mg", 0.5507, 0.7286, 0.3847], ["Mg", 0.1926, 0.9969, 0.2156], ["Mg", 0.7267, 0.8476, 0.7651], ["O", 0.5452, 0.4904, 0.0671], ["Mg", 0.0333, 0.6104, 0.3843], ["O", 0.9506, 0.3133, 0.1852], ["Mg", 0.1557, 0.4547, 0.6453], ["O", 0.8291, 0.882, 0.641], ["O", 0.1132, 0.8177, 0.6173], ["Mg", 0.7051, 0.4367, 0.0704], ["Mg", 0.128, 0.7505, 0.2209], ["O", 0.4854, 0.6515, 0.8845], ["Mg", 0.2029, 0.519, 0.1199], ["Mg", 0.7195, 0.0013, 0.2618], ["Mg", 0.9509, 0.4815, 0.1814], ["O", 0.3308, 0.664, 0.7104], ["O", 0.0496, 0.5532, 0.0526], ["O", 0.1635, 0.7373, 0.8835], ["Mg", 0.7897, 0.2865, 0.2784], ["Mg", 0.1895, 0.9573, 0.5452], ["Mg", 0.7775, 0.5303, 0.3894], ["O", 0.043, 0.3298, 0.6247], ["Mg", 0.5518, 0.4944, 0.8783], ["Mg", 0.8074, 0.5437, 0.712], ["Mg", 0.3423, 0.6521, 0.2493], ["O", 0.8359, 0.9585, 0.4004], ["Mg", 0.8801, 0.2474, 0.0552], ["O", 0.8713, 0.2351, 0.4202], ["O", 0.5988, 0.018, 0.114], ["Mg", 0.3438, 0.3127, 0.2724], ["O", 0.7233, 0.6948, 0.3507], ["Mg", 0.2417, 0.3543, 0.9057], ["O", 0.5197, 0.6723, 0.2233], ["O", 0.5913, 0.0298, 0.5513], ["Mg", 0.9498, 0.6893, 0.0909], ["O", 0.4362, 0.1843, 0.0127], ["O", 0.3613, 0.8979, 0.5608], ["Mg", 0.3108, 0.6356, 0.8855], ["Mg", 0.0016, 0.1462, 0.9036], ["O", 0.1104, 0.2373, 0.4133], ["Mg", 0.2739, 0.5293, 0.4353], ["Mg", 0.7552, 0.3198, 0.8428], ["O", 0.9268, 0.7204, 0.4878], ["O", 0.8866, 0.7569, 0.9528], ["O", 0.2672, 0.3663, 0.0769], ["Mg", 0.0348, 0.6646, 0.6141], ["O", 0.9344, 0.4788, 0.3543], ["O", 0.3122, 0.6383, 0.0636], ["O", 0.4162, 0.2068, 0.4128], ["O", 0.3715, 0.4759, 0.309], ["Mg", 0.6942, 0.6663, 0.1866], ["Zn", 0.029, 0.8428, 0.917], ["O", 0.0285, 0.061, 0.2458], ["O", 0.8108, 0.565, 0.1171], ["O", 0.5821, 0.7343, 0.548], ["O", 0.4157, 0.3839, 0.8748], ["O", 0.7276, 0.6791, 0.7689], ["Mg", 0.7588, 0.638, 0.9338], ["Mg", 0.4866, 0.6526, 0.0523], ["O", 0.2081, 0.4909, 0.816], ["O", 0.5161, 0.9038, 0.3348], ["Mg", 0.4359, 0.3601, 0.0514], ["Mg", 0.2687, 0.8265, 0.0485], ["Mg", 0.1976, 0.0335, 0.8903], ["Zn", 0.9223, 0.0229, 0.7057], ["O", 0.3097, 0.4113, 0.5831], ["O", 0.917, 0.2901, 0.8941], ["Mg", 0.2278, 0.8075, 0.7419], ["Mg", 0.4334, 0.0186, 0.0307], ["Zn", 0.6372, 0.436, 0.6006], ["Zn", 0.9952, 0.3564, 0.4465], ["O", 0.4937, 0.3101, 0.2081], ["O", 0.0314, 0.9952, 0.8329], ["Zn", 0.361, 0.7231, 0.5685], ["O", 0.7966, 0.1196, 0.6552], ["Mg", 0.5252, 0.4774, 0.24], ["O", 0.5397, 0.5064, 0.7063], ["Mg", 0.8584, 0.7987, 0.3283], ["Mg", 0.7976, 0.2621, 0.5668], ["O", 0.674, 0.42, 0.3127], ["Mg", 0.5841, 0.1849, 0.1522], ["Mg", 0.3775, 0.2548, 0.5763], ["Zn", 0.9587, 0.3758, 0.757], ["O", 0.2594, 0.0112, 0.0506], ["Mg", 0.5288, 0.8839, 0.5912], ["O", 0.2419, 0.18, 0.2304], ["O", 0.6496, 0.7377, 0.0399], ["Mg", 0.549, 0.8223, 0.9076], ["O", 0.1272, 0.5622, 0.5196], ["Mg", 0.7536, 0.714, 0.5383], ["O", 0.1665, 0.1981, 0.9189], ["Mg", 0.5719, 0.29, 0.3798], ["Mg", 0.5252, 0.0653, 0.402], ["O", 0.2938, 0.9494, 0.7957], ["O", 0.7195, 0.4725, 0.904], ["O", 0.0733, 0.8507, 0.0877], ["O", 0.1775, 0.5955, 0.2769], ["O", 0.6512, 0.1494, 0.3119], ["O", 0.2547, 0.1226, 0.5796], ["Mg", 0.3754, 0.4856, 0.7181]]}, "structure_after_r2scan": {"lattice_angstrom": [[11.56, -0.033, -0.18], [-0.033, 11.592, 0.13], [-0.18, 0.13, 11.747]], "sites_fractional": [["Mg", 0.0721, 0.5888, 0.885], ["O", 0.2997, 0.8225, 0.2192], ["O", 0.8876, 0.0826, 0.0128], ["Mg", 0.3735, 0.0328, 0.6726], ["O", 0.6874, 0.9365, 0.9001], ["O", 0.8019, 0.3786, 0.6958], ["O", 0.6503, 0.2045, 0.8393], ["O", 0.988, 0.5579, 0.7367], ["Mg", 0.4844, 0.2317, 0.8515], ["Mg", 0.2564, 0.1345, 0.3968], ["O", 0.7227, 0.2663, 0.1045], ["Mg", 0.3443, 0.8633, 0.3838], ["Mg", 0.9609, 0.8759, 0.5471], ["Mg", 0.7537, 0.858, 0.027], ["O", 0.5581, 0.839, 0.7404], ["O", 0.8024, 0.8831, 0.1828], ["Mg", 0.5689, 0.6713, 0.7126], ["Mg", 0.9395, 0.08, 0.3976], ["O", 0.6309, 0.2867, 0.5387], ["Mg", 0.2719, 0.1826, 0.0639], ["Mg", 0.7339, 0.0883, 0.9263], ["O", 0.3694, 0.6901, 0.4184], ["O", 0.4343, 0.8417, 0.0202], ["Mg", 0.1053, 0.1897, 0.5661], ["Mg", 0.4767, 0.8585, 0.1858], ["O", 0.4523, 0.1781, 0.7011], ["Zn", 0.75, 0.0027, 0.5461], ["Mg", 0.9453, 0.9705, 0.1346], ["Mg", 0.0764, 0.2203, 0.2494], ["Mg", 0.6194, 0.1614, 0.6681], ["O", 0.2167, 0.971, 0.3758], ["O", 0.9835, 0.7242, 0.2609], ["O", 0.756, 0.5433, 0.5436], ["O", 0.0218, 0.0392, 0.548], ["Mg", 0.5511, 0.7236, 0.3867], ["Mg", 0.188, 0.997, 0.2065], ["Mg", 0.7302, 0.8447, 0.7686], ["O", 0.5432, 0.4912, 0.0701], ["Mg", 0.0367, 0.6156, 0.3834], ["O", 0.951, 0.3129, 0.185], ["Mg", 0.1544, 0.4607, 0.6489], ["O", 0.8354, 0.8887, 0.6518], ["O", 0.1132, 0.8235, 0.6201], ["Mg", 0.7047, 0.4374, 0.0832], ["Mg", 0.1398, 0.7569, 0.2257], ["O", 0.4787, 0.6464, 0.8795], ["Mg", 0.2007, 0.5184, 0.1192], ["Mg", 0.691, 0.9817, 0.2671], ["Mg", 0.9516, 0.4797, 0.1811], ["O", 0.3134, 0.6614, 0.7117], ["O", 0.0453, 0.5577, 0.0532], ["O", 0.164, 0.7462, 0.8897], ["Mg", 0.7849, 0.2763, 0.2769], ["Mg", 0.1868, 0.9582, 0.5408], ["Mg", 0.7785, 0.5276, 0.3823], ["O", 0.0445, 0.3297, 0.6239], ["Mg", 0.5539, 0.496, 0.8841], ["Mg", 0.8181, 0.5482, 0.702], ["Mg", 0.3459, 0.6442, 0.252], ["O", 0.8235, 0.9515, 0.4082], ["Mg", 0.8778, 0.2457, 0.0563], ["O", 0.8758, 0.2377, 0.4213], ["O", 0.5681, 0.0037, 0.1369], ["Mg", 0.3402, 0.3106, 0.2674], ["O", 0.7236, 0.694, 0.3486], ["Mg", 0.2427, 0.3562, 0.9103], ["O", 0.5171, 0.6774, 0.2226], ["O", 0.5867, 0.0303, 0.5595], ["Mg", 0.9487, 0.6931, 0.1003], ["O", 0.4421, 0.1822, 0.0076], ["O", 0.3576, 0.893, 0.5607], ["Mg", 0.307, 0.6327, 0.8862], ["Mg", 0.0076, 0.1487, 0.9076], ["O", 0.1271, 0.2541, 0.4074], ["Mg", 0.277, 0.5226, 0.4381], ["Mg", 0.7566, 0.3317, 0.8446], ["O", 0.927, 0.7235, 0.4899], ["O", 0.8866, 0.7676, 0.9615], ["O", 0.2699, 0.3646, 0.0812], ["Mg", 0.0422, 0.6689, 0.6117], ["O", 0.9378, 0.4849, 0.3506], ["O", 0.31, 0.6354, 0.0638], ["O", 0.4151, 0.2053, 0.4121], ["O", 0.3767, 0.4716, 0.3141], ["Mg", 0.6912, 0.6773, 0.1836], ["Zn", 0.0286, 0.8507, 0.9236], ["O", 0.0171, 0.0624, 0.2501], ["O", 0.8121, 0.5711, 0.1269], ["O", 0.5905, 0.7299, 0.5467], ["O", 0.4158, 0.3847, 0.8761], ["O", 0.7371, 0.6742, 0.7708], ["Mg", 0.7648, 0.6356, 0.9367], ["Mg", 0.4851, 0.6557, 0.0493], ["O", 0.2036, 0.4929, 0.8243], ["O", 0.515, 0.901, 0.3508], ["Mg", 0.4389, 0.3573, 0.0504], ["Mg", 0.2645, 0.8227, 0.0405], ["Mg", 0.2051, 0.0383, 0.8848], ["Zn", 0.9302, 0.0279, 0.7042], ["O", 0.3085, 0.4131, 0.5885], ["O", 0.9188, 0.2905, 0.8961], ["Mg", 0.2289, 0.8138, 0.7467], ["Mg", 0.4376, 0.0119, 0.0187], ["Zn", 0.6378, 0.4373, 0.6006], ["Zn", 0.0009, 0.3594, 0.4378], ["O", 0.4916, 0.3037, 0.207], ["O", 0.0376, 0.0009, 0.8343], ["Zn", 0.3414, 0.7178, 0.5701], ["O", 0.8, 0.1248, 0.6565], ["Mg", 0.5249, 0.4734, 0.2373], ["O", 0.5442, 0.503, 0.7089], ["Mg", 0.8591, 0.8008, 0.331], ["Mg", 0.8048, 0.2694, 0.5672], ["O", 0.6767, 0.4163, 0.305], ["Mg", 0.5795, 0.1756, 0.1499], ["Mg", 0.3739, 0.257, 0.5715], ["Zn", 0.9632, 0.3709, 0.7559], ["O", 0.2648, 0.0097, 0.0461], ["Mg", 0.5288, 0.8763, 0.5851], ["O", 0.2392, 0.1711, 0.226], ["O", 0.6503, 0.7266, 0.026], ["Mg", 0.5422, 0.8154, 0.9002], ["O", 0.133, 0.5689, 0.5185], ["Mg", 0.7558, 0.7098, 0.5257], ["O", 0.1717, 0.2005, 0.9183], ["Mg", 0.5721, 0.2875, 0.3754], ["Mg", 0.5244, 0.0665, 0.4076], ["O", 0.3044, 0.9543, 0.7969], ["O", 0.72, 0.4711, 0.9186], ["O", 0.0819, 0.863, 0.0959], ["O", 0.1794, 0.5948, 0.2746], ["O", 0.6511, 0.1438, 0.3147], ["O", 0.2558, 0.1187, 0.5726], ["Mg", 0.3783, 0.4863, 0.7232]]}, "run_times": ["r²SCAN and HSE06 on the channel's crystal in our DFT code (8 atoms): 8 s on 16 vCPUs (Intel Xeon).", "melt, quench and vibrations of the glass with PET-MAD, 6 runs (134 atoms): 2,278 to 2,480 s each on 4 vCPUs (AMD EPYC).", "r²SCAN relaxation of the glass in our DFT code, 6 runs (134 atoms): 249 to 712 s each on 16 vCPUs (Intel Xeon).", "levels of the glass in our DFT code, once with HSE06 and twice with dielectric-dependent PBE0, 6 runs (134 atoms): 522 to 969 s each on 16 vCPUs (Intel Xeon).", "melt and quench of the insulator on the channel with PET-MAD, 10 runs (304 atoms): 1,265 to 2,279 s each on 16 vCPUs (AMD EPYC).", "r²SCAN relaxation of the stack in our DFT code, 10 runs (400 atoms): 191 to 521 s each on 16 vCPUs (Intel Xeon)."]}